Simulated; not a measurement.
{"series": "A metal's adatom takes a ligand from the terrace and desorbs (the metal and its face: Nb on Nb(110); the element that it takes: F; the atoms of that element that it already has: 1; its other ligands, which are O atoms: 0)", "what_changes": "the atoms of that element on the cell's terrace", "about": "These values are gathered from the members' own records, and the series may have further members that aren't given here. A pair of members is compared in the methods that have both. The methods disagree on it if two put it in opposite orders, each by more than any stated margin, and it's otherwise too close to tell if one is within that margin. Signs are counted likewise. A percentage is null where the mean size is within the margin. Agreement between methods doesn't show that they're right.", "quantities": [{"quantity": "the barrier to the ligand's uptake, from the lowest earlier minimum, in eV", "methods_and_checks": ["Plane-wave PAW DFT on slabs in the DFT code, with no zero-point terms. A learned potential proposed the structures, r²SCAN+rVV10 converged them, and any other method is a single point on those. This sort of step hasn't been checked against measurements. In a related check of 14 measured bonds of H, O, Cl and I atoms to metals, r²SCAN+rVV10 overbound by a mean 12% (28% in the four with a halogen), where RPBE erred by 5%. RPBE has no dispersion term, so can put a state that dispersion binds, as it does a large adsorbed molecule, far too high. The methods' agreement is therefore also counted without it. Each member's path starts from just one arrangement. So a difference of several tenths of an eV, or as much as a barrier itself, may only reflect the side from which the ligand comes, or a missed path."], "members": [{"member": "1", "note": "Its own record lists a doubt. The barrier counts from before a move of 3.9 Å to the path's start, whose own saddle wasn't located. ", "r²SCAN+rVV10": 0.49, "rev-vdW-DF2": 0.41, "RPBE": 0.39}, {"member": "4", "note": "Its own record lists a doubt. It counts from a form of the surface 0.10 eV below the prepared one. The barrier's saddle is that of the approach across the terrace, with the new bond's atoms still 5.3 Å apart. The new bond forms over another saddle than the barrier's, which r²SCAN+rVV10 puts at +0.50 eV from the surface before the step.", "r²SCAN+rVV10": 0.55, "rev-vdW-DF2": 0.46, "RPBE": 0.45}], "agreement": {"margin": 0.03, "all methods but RPBE": {"on_each_member's_sign": {"agree": 2, "disagree": 0}, "on_each_pair's_order": {"agree": 1, "disagree": 0}}, "all methods": {"on_each_member's_sign": {"agree": 2, "disagree": 0}, "on_each_pair's_order": {"agree": 1, "disagree": 0}}, "rev-vdW-DF2 against r²SCAN+rVV10": {"on_each_member's_sign": {"agree": 2, "disagree": 0}, "on_each_pair's_order": {"agree": 1, "disagree": 0}, "mean_difference": -0.085, "mean_absolute_difference_as_percent_of_the_mean_size": 16.3, "mean_absolute_difference_in_changes_between_members_as_percent_of_their_mean_size": 16.7}, "RPBE against r²SCAN+rVV10": {"on_each_member's_sign": {"agree": 2, "disagree": 0}, "on_each_pair's_order": {"agree": 1, "disagree": 0}, "mean_difference": -0.1, "mean_absolute_difference_as_percent_of_the_mean_size": 19.2, "mean_absolute_difference_in_changes_between_members_as_percent_of_their_mean_size": 0.0}}}, {"quantity": "the reaction energy of the ligand's uptake, to the lowest adsorbed product found, in eV", "methods_and_checks": ["Plane-wave PAW DFT on slabs in the DFT code, with no zero-point terms. A learned potential proposed the structures, r²SCAN+rVV10 converged them, and any other method is a single point on those. This sort of step hasn't been checked against measurements. In a related check of 14 measured bonds of H, O, Cl and I atoms to metals, r²SCAN+rVV10 overbound by a mean 12% (28% in the four with a halogen), where RPBE erred by 5%. RPBE has no dispersion term, so can put a state that dispersion binds, as it does a large adsorbed molecule, far too high. The methods' agreement is therefore also counted without it."], "members": [{"member": "1", "note": "Its own record lists a doubt.", "r²SCAN+rVV10": -0.25, "rev-vdW-DF2": -0.41, "RPBE": -0.48}, {"member": "4", "note": "Its own record lists a doubt. It counts from a form of the surface 0.10 eV below the prepared one.", "r²SCAN+rVV10": -0.23, "rev-vdW-DF2": -0.34, "RPBE": -0.41}], "agreement": {"margin": 0.03, "all methods but RPBE": {"on_each_member's_sign": {"agree": 2, "disagree": 0}, "on_each_pair's_order": {"agree": 0, "disagree": 0, "too_close_to_tell": 1}}, "all methods": {"on_each_member's_sign": {"agree": 2, "disagree": 0}, "on_each_pair's_order": {"agree": 0, "disagree": 0, "too_close_to_tell": 1}}, "rev-vdW-DF2 against r²SCAN+rVV10": {"on_each_member's_sign": {"agree": 2, "disagree": 0}, "on_each_pair's_order": {"agree": 0, "disagree": 0, "too_close_to_tell": 1}, "mean_difference": -0.135, "mean_absolute_difference_as_percent_of_the_mean_size": 56.2, "mean_absolute_difference_in_changes_between_members_as_percent_of_their_mean_size": null}, "RPBE against r²SCAN+rVV10": {"on_each_member's_sign": {"agree": 2, "disagree": 0}, "on_each_pair's_order": {"agree": 0, "disagree": 0, "too_close_to_tell": 1}, "mean_difference": -0.205, "mean_absolute_difference_as_percent_of_the_mean_size": 85.4, "mean_absolute_difference_in_changes_between_members_as_percent_of_their_mean_size": null}}}, {"quantity": "the desorption energy of the lowest adsorbed product found, in eV", "methods_and_checks": ["Plane-wave PAW DFT on slabs in the DFT code, with no zero-point terms. A learned potential proposed the structures, r²SCAN+rVV10 converged them, and any other method is a single point on those. This sort of step hasn't been checked against measurements. In a related check of 14 measured bonds of H, O, Cl and I atoms to metals, r²SCAN+rVV10 overbound by a mean 12% (28% in the four with a halogen), where RPBE erred by 5%. RPBE has no dispersion term, so can put a state that dispersion binds, as it does a large adsorbed molecule, far too high. The methods' agreement is therefore also counted without it."], "members": [{"member": "1", "note": "Its own record lists a doubt.", "r²SCAN+rVV10": 4.6, "rev-vdW-DF2": 4.59, "RPBE": 3.54}, {"member": "4", "note": "Its own record lists a doubt.", "r²SCAN+rVV10": 4.55, "rev-vdW-DF2": 4.52, "RPBE": 3.46}], "agreement": {"margin": 0.03, "all methods but RPBE": {"on_each_member's_sign": {"agree": 2, "disagree": 0}, "on_each_pair's_order": {"agree": 1, "disagree": 0}}, "all methods": {"on_each_member's_sign": {"agree": 2, "disagree": 0}, "on_each_pair's_order": {"agree": 1, "disagree": 0}}, "rev-vdW-DF2 against r²SCAN+rVV10": {"on_each_member's_sign": {"agree": 2, "disagree": 0}, "on_each_pair's_order": {"agree": 1, "disagree": 0}, "mean_difference": -0.02, "mean_absolute_difference_as_percent_of_the_mean_size": 0.4, "mean_absolute_difference_in_changes_between_members_as_percent_of_their_mean_size": 40.0}, "RPBE against r²SCAN+rVV10": {"on_each_member's_sign": {"agree": 2, "disagree": 0}, "on_each_pair's_order": {"agree": 1, "disagree": 0}, "mean_difference": -1.07, "mean_absolute_difference_as_percent_of_the_mean_size": 23.5, "mean_absolute_difference_in_changes_between_members_as_percent_of_their_mean_size": 60.0}}}, {"quantity": "the reaction energy, to the product in the gas, in eV", "methods_and_checks": ["Plane-wave PAW DFT on slabs in the DFT code, with no zero-point terms. A learned potential proposed the structures, r²SCAN+rVV10 converged them, and any other method is a single point on those. This sort of step hasn't been checked against measurements. In a related check of 14 measured bonds of H, O, Cl and I atoms to metals, r²SCAN+rVV10 overbound by a mean 12% (28% in the four with a halogen), where RPBE erred by 5%. RPBE has no dispersion term, so can put a state that dispersion binds, as it does a large adsorbed molecule, far too high. The methods' agreement is therefore also counted without it."], "members": [{"member": "1", "note": "Its own record lists a doubt.", "r²SCAN+rVV10": 4.35, "rev-vdW-DF2": 4.18, "RPBE": 3.06}, {"member": "4", "note": "Its own record lists a doubt. It counts from a form of the surface 0.10 eV below the prepared one.", "r²SCAN+rVV10": 4.32, "rev-vdW-DF2": 4.18, "RPBE": 3.05}], "agreement": {"margin": 0.03, "all methods but RPBE": {"on_each_member's_sign": {"agree": 2, "disagree": 0}, "on_each_pair's_order": {"agree": 0, "disagree": 0, "too_close_to_tell": 1}}, "all methods": {"on_each_member's_sign": {"agree": 2, "disagree": 0}, "on_each_pair's_order": {"agree": 0, "disagree": 0, "too_close_to_tell": 1}}, "rev-vdW-DF2 against r²SCAN+rVV10": {"on_each_member's_sign": {"agree": 2, "disagree": 0}, "on_each_pair's_order": {"agree": 0, "disagree": 0, "too_close_to_tell": 1}, "mean_difference": -0.155, "mean_absolute_difference_as_percent_of_the_mean_size": 3.6, "mean_absolute_difference_in_changes_between_members_as_percent_of_their_mean_size": null}, "RPBE against r²SCAN+rVV10": {"on_each_member's_sign": {"agree": 2, "disagree": 0}, "on_each_pair's_order": {"agree": 0, "disagree": 0, "too_close_to_tell": 1}, "mean_difference": -1.28, "mean_absolute_difference_as_percent_of_the_mean_size": 29.5, "mean_absolute_difference_in_changes_between_members_as_percent_of_their_mean_size": null}}}]}